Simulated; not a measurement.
{"formula": "Fe3Rh2Pd", "space_group": "P4/mmm", "property": "plasma frequency and Fermi velocity", "method": {"name": "r²SCAN", "program": "The DFT code and BoltzTraP2 26.3.1", "known_error": "In our tests on 28 metals, its plasma frequencies missed the measured ones by 13% in the median and were mostly too high, most of all in the magnets Fe and FeSn, at 1.7 and 2.6 times the measured."}, "notes": ["BoltzTraP2 interpolated the bands from 243 irreducible k-points. The sums over the Fermi surface are at 300 K, without spin–orbit coupling. The plasma frequency is Drude's, unscreened. All electrons are taken to have one mean free path λ, which isn't calculated. Correlations that make electrons heavier are left out.", "These are the figures of the magnetic order that is given, and can change much with that order.", "The remaining notes are on the crystal's structure and ground state.", "r²SCAN puts the magnetic metals Cr, Fe and Co too low in energy beside many of their compounds, so one that has been made can seem unstable, most of all where that element is among its competing phases.", "r²SCAN can give a metal moments that are too large, or that the real one lacks, and can choose the wrong order."], "caution": "The crystal's structure or ground state is in some doubt; see the notes after the results.", "structure": {"cell": {"a": 2.877, "c": 9.876}, "sites": [["Fe", "1a", 0, 0, 0], ["Fe", "2g", 0, 0, 0.3237], ["Rh", "2h", 0.5, 0.5, 0.1605], ["Pd", "1d", 0.5, 0.5, 0.5]], "relaxed_in": "r²SCAN", "starting_structure": "a calculated one from the Alexandria database"}, "values": {"plasma_frequency_eV": 5.64, "rms_fermi_velocity_1e5_m_per_s": 5.1, "resistivity_times_mean_free_path_1e-16_ohm_m2": 10.9, "lowest_plasma_frequency_eV": 5.62, "highest_plasma_frequency_eV": 5.65, "resistivity_times_mean_free_path_along_best_axis_1e-16_ohm_m2": 9.83, "resistivity_times_mean_free_path_along_worst_axis_1e-16_ohm_m2": 14.1, "spin_polarisation_of_current_percent": 62}, "ground_state": {"method": "r²SCAN", "program": "dft", "energy_above_hull_meV_per_atom": 54, "magnetic_order": "ferromagnetic", "kind_of_order_is_decided_in_this_method": false}, "notes_on_the_results": {"notes": ["The plasma frequency is 5.65 eV in the ab plane and 5.62 along c, with a root mean square of 5.64.", "The resistivity times λ is 9.83 × 10⁻¹⁶ Ω m² in the ab plane and 14.1 along c, with a harmonic mean of 10.9.", "The mean plasma frequency is 5.08 eV for the majority spin and 2.45 eV for the minority spin, which add in squares. In these sums the two spins have 0.10 and 0.53 states per eV and atom, with root-mean-square velocities of 11.5 and 2.42 × 10⁵ m/s. With one relaxation time, the current's spin polarisation is 62%, in favour of the majority spin.", "The remaining notes are on the crystal's structure and ground state.", "The magnetic order is undecided, since the lowest states are too close to rank with confidence.", "The ground state leaves out spin–orbit coupling, which is strong on Rh, and can change or remove the moments, and with them the order and any gap."]}, "run_times": {"this_property": ["r²SCAN single point with band energies (6 atoms, 1,152 k-points, bands at 98 k-points, spin-polarised): 29 s on 4 vCPUs (AMD EPYC).", "r²SCAN single point with band energies, 2 runs (6 atoms, 1,152 k-points, spin-polarised): 17 s (bands at 243 k-points) and 18 s (bands at 320 k-points) on 16 vCPUs (AMD EPYC).", "BoltzTraP2, band interpolation and Boltzmann transport, 2 runs (6 atoms, 14 bands): 31 s (98 irreducible k-points) and 31 s (243 irreducible k-points) on 4 vCPUs (Intel Xeon).", "Together these used 15 vCPU-minutes."]}}